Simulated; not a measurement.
{"formula": "Si3N4", "crystal": "β-Si3N4", "space_group": "P6_3/m", "property": "how much a point defect lowers the lattice thermal conductivity", "of": {"defect": "Bi on Si's site", "site": "6h (0.1754, 0.406, 0.25)", "charge": -1, "unpaired_electrons": 0, "guest's_distance_from_that_site_in_r²SCAN_Å": 1.85, "masses_amu": {"Bi": 209.0, "Si": 28.1}, "1e20_per_cm3_as_percent_of_the_atoms": 0.1}, "series": ["Defects on Si's site in β-Si3N4, at a charge of −1, as scatterers of heat", "Bi on Si's site in β-Si3N4, at each charge, as a scatterer of heat", "Bi on Si's site in different crystals, at a charge of −1, as a scatterer of heat"], "method": {"programs": "VASP 6.6.1 for the forces, phono3py 4.13 for three-phonon scattering and the Boltzmann equation, FourPhonon 1.3 for four-phonon scattering, and our own scripts for the sum over the three lowest branches, isotope scattering (by Tamura's formula), relaxations, force constants and T-matrix", "steps": ["The defect's spin and starting structure were taken from a separate search of ours in VASP, among several structures. By that search's energies in r²SCAN, set against HSE06's band edges, this is its stable charge for Fermi levels from 1.92 to 4.85 eV above the valence-band top, in a gap of 5.77 eV.", "It was relaxed in r²SCAN in supercells of 84 and 210 sites, and from r²SCAN's structure in HSE06 and in PBEsol in 84, each at that method's own lattice constants, in a uniform background charge. Its distances and stretching constants are given for the large supercell in r²SCAN, and for the small one in the other two.", "In each of those, force constants were calculated for the guest and its first neighbours, and for any far-moved or spin-bearing atoms and their neighbours, by moves of ±0.02 Å, with symmetry used for equivalent atoms. In r²SCAN's small supercell that was done for the nearest 19 atoms, out to about the second neighbours, and every method takes the outer ones' part from there. HSE06 and PBEsol take the change from the small supercell to the large one from r²SCAN. Further out, to about 9 Å, the change in the force constants comes from the defect's strain and the pure crystal's third-order constants.", "Each phonon's rate of scattering is the T-matrix's, which holds to all orders for one defect in an endless crystal (after Mingo and others, 2010). It's averaged over the defect's orientations, multiplied by the concentration, and added to the phonon's other rates. A rate that is given for a frequency is a weighted mean over the phonons within about 12% of it, each scaled to it as the fourth power (or within about 20% and as the square, for the pure crystal's). So near a sharp resonance it can be far from the rate at that very frequency. Mass and bonds interfere, so their separate parts don't add up to the whole. A resonance here is a frequency at which one scattering channel's phase shift rises through an odd multiple of π/2, where that channel scatters as strongly as it can. It may be sharp or very broad, and is counted only if the shift goes on by at least 0.1π before it falls back. The shifts are found with the crystal's spectrum smoothed over about 0.2% of its highest frequency, so a resonance that needs a sharper feature of that spectrum, such as a flat band's edge, isn't counted. In 200 tests on coarser grids of frequencies and wavevectors, 96% gave the same result within 3%. In the others the lowest resonance moved by up to 60%, or was found on only one grid.", "The pure crystal was relaxed in each method, at 0 K and with no thermal expansion. HSE06's was relaxed in r²SCAN with the hybrid's change in the forces and stress added, as found in a supercell of 84 atoms.", "Its harmonic force constants come from moving each atom by ±0.02 Å, in r²SCAN in a supercell of 210 atoms. HSE06's and PBEsol's are those, plus the method's own difference from r²SCAN in 84 atoms. Each supercell has one k-point, away from Γ, and a cutoff of 420 eV. The dipoles' long-range part has VASP's Born charges in PBEsol, and the electronic permittivity in r²SCAN from our DFT code. It's multiplied by 1.01 in HSE06 and 0.93 in PBEsol, as fitted to their distant force constants.", "Its third- and fourth-order constants were fitted to the forces in small, randomly shaken supercells, in r²SCAN and in PBEsol. HSE06 has no fit of its own. It takes r²SCAN's, with the third order multiplied by 1.01, the ratio of the two methods' cubic forces in one shaken supercell.", "The conductivity is the lattice's alone, with three-phonon, four-phonon and natural isotope scattering, and is a mean over directions unless one is named. Relaxation times were summed over a mesh of 1,701 wavevectors, except in the three lowest branches, which our own script summed over 6,000 distinct ones that crowd towards Γ. There the three- and four-phonon rates are interpolated, with the three-phonon ones near Γ calculated on meshes two and four times as fine. For longer waves than were calculated, both are taken to fall as the square of the frequency. What the full solution of the Boltzmann equation adds to the relaxation times' result was taken from a mesh of 275 wavevectors, and the tunnelling between branches was added."], "known_error": "This method missed our pass mark against measurements at 300 K. For 11 impurities that give few free carriers, r²SCAN's added thermal resistivity is typically off by a factor of 1.6, either way, where the mark was 1.5. The worst three are off by 2.5 to 3, and the conductivity itself typically by 22%. Of 21 pairs of their samples that differ clearly, 15 are in the right order. A twelfth impurity gave no result. It's much worse for dopants that give free carriers. For five in Si, 3C-SiC and GaN, the measured added resistivity is typically four times r²SCAN's, and can be far more, probably because the carriers' own scattering is left out. So these values aren't those of a crystal with that many free carriers. The change in the force constants is cut off beyond the nearest atoms, in every method alike. Against r²SCAN's own forces for a frozen sound wave, on ten dopants, that put the bonds' part of the scattering off by about 10% in the middle of the acoustic band, and by a typical factor of 1.5 (2.7 at worst) at the lowest frequencies tested, either way. Against published calculations of 12 defects, r²SCAN's added resistivity is within 40% for nine. For three shallow dopants it's about two to four times smaller than theirs, which we haven't explained."}, "results": {"r²SCAN": {"mean_conductivity_at_300_K_without_free_carriers_W_per_m_K": {"pure": 208, "1e17 per cm³": 206, "1e18 per cm³": 195, "1e19 per cm³": 143, "1e20 per cm³": 57.1, "1e21 per cm³": 17.6}, "defects_per_cm3_that_lower_it_by": {"a tenth": 1.7e+18, "half": 2.7e+19}, "with_1e20_defects_per_cm3": {"fall_at_300_K_percent": 73, "added_thermal_resistivity_at_300_K_m_K_per_kW": 13, "conductivity_at_300_K_with_part_of_the_scattering_W_per_m_K": {"the change of mass alone": 69.7, "the change of the bonds alone": 90.8}, "other_conductivities_W_per_m_K": {"across c, at 300 K": {"pure": 143, "with_defects": 43.3}, "along c, at 300 K": {"pure": 337, "with_defects": 84.6}, "at 200 K": {"pure": 395, "with_defects": 74.0}, "at 400 K": {"pure": 137, "with_defects": 48.0}, "at 600 K": {"pure": 80.8, "with_defects": 37.2}, "with boundaries that limit free paths to 20 nm, at 300 K": {"pure": 25.1, "with_defects": 15.6}, "with boundaries that limit free paths to 100 nm, at 300 K": {"pure": 66.8, "with_defects": 26.4}, "with boundaries that limit free paths to 1000 nm, at 300 K": {"pure": 143, "with_defects": 36.0}}, "below_which_half_of_the_heat_is_carried_by_relaxation_times_at_300_K": {"frequency_THz": {"pure": 5.0}, "free_path_nm": {"pure": 260}}, "mean_scattering_rates_of_phonons_at_300_K_per_ns": {"2 THz": {"by_the_defects": 35, "by_their_mass_alone": 9.7, "by_their_bonds_alone": 1.4, "in_the_pure_crystal": 5.8}, "3 THz": {"by_the_defects": 110, "by_their_mass_alone": 150, "by_their_bonds_alone": 21, "in_the_pure_crystal": 13}, "4 THz": {"by_the_defects": 200, "by_their_mass_alone": 510, "by_their_bonds_alone": 24, "in_the_pure_crystal": 17}, "6 THz": {"by_the_defects": 140, "by_their_mass_alone": 130, "by_their_bonds_alone": 190, "in_the_pure_crystal": 37}, "8 THz": {"by_the_defects": 200, "by_their_mass_alone": 82, "by_their_bonds_alone": 190, "in_the_pure_crystal": 52}, "12 THz": {"by_the_defects": 170, "by_their_mass_alone": 72, "by_their_bonds_alone": 170, "in_the_pure_crystal": 86}}}, "lowest_resonance": {"frequency_THz": 2.5}, "the_guest's_neighbours": [{"to": "1 N", "distance_Å": 2.16, "stretching_constant_eV_per_Å2": 11.2}, {"to": "2 N", "distance_Å": 2.19, "stretching_constant_eV_per_Å2": 9.5}, {"to": "1 N", "distance_Å": 3.63, "stretching_constant_eV_per_Å2": -0.9}], "Si's_neighbours_in_the_pure_crystal": [{"to": "4 N", "distance_Å": 1.73, "stretching_constant_eV_per_Å2": 15.8}], "principal_stiffnesses_against_moving_that_atom_alone_eV_per_Å2": {"Bi": [15.4, 16.0, 30.4], "Si in the pure crystal": [33.6, 36.5, 38.8]}}, "HSE06": {"mean_conductivity_at_300_K_without_free_carriers_W_per_m_K": {"pure": 207, "1e17 per cm³": 206, "1e18 per cm³": 194, "1e19 per cm³": 142, "1e20 per cm³": 57.0, "1e21 per cm³": 17.7}, "defects_per_cm3_that_lower_it_by": {"a tenth": 1.8e+18, "half": 2.7e+19}, "with_1e20_defects_per_cm3": {"fall_at_300_K_percent": 72, "added_thermal_resistivity_at_300_K_m_K_per_kW": 13, "conductivity_at_300_K_with_part_of_the_scattering_W_per_m_K": {"the change of mass alone": 69.9, "the change of the bonds alone": 90.7}, "other_conductivities_W_per_m_K": {"across c, at 300 K": {"pure": 143, "with_defects": 43.4}, "along c, at 300 K": {"pure": 336, "with_defects": 84.2}, "at 200 K": {"pure": 391, "with_defects": 73.6}, "at 400 K": {"pure": 137, "with_defects": 48.1}, "at 600 K": {"pure": 81.0, "with_defects": 37.4}, "with boundaries that limit free paths to 20 nm, at 300 K": {"pure": 25.3, "with_defects": 15.8}, "with boundaries that limit free paths to 100 nm, at 300 K": {"pure": 67.2, "with_defects": 26.5}, "with boundaries that limit free paths to 1000 nm, at 300 K": {"pure": 143, "with_defects": 36.0}}, "below_which_half_of_the_heat_is_carried_by_relaxation_times_at_300_K": {"frequency_THz": {"pure": 5.0}, "free_path_nm": {"pure": 260}}, "mean_scattering_rates_of_phonons_at_300_K_per_ns": {"2 THz": {"by_the_defects": 33, "by_their_mass_alone": 9.6, "by_their_bonds_alone": 1.4, "in_the_pure_crystal": 6.0}, "3 THz": {"by_the_defects": 120, "by_their_mass_alone": 150, "by_their_bonds_alone": 20, "in_the_pure_crystal": 13}, "4 THz": {"by_the_defects": 200, "by_their_mass_alone": 500, "by_their_bonds_alone": 23, "in_the_pure_crystal": 17}, "6 THz": {"by_the_defects": 140, "by_their_mass_alone": 130, "by_their_bonds_alone": 190, "in_the_pure_crystal": 37}, "8 THz": {"by_the_defects": 200, "by_their_mass_alone": 82, "by_their_bonds_alone": 190, "in_the_pure_crystal": 53}, "12 THz": {"by_the_defects": 170, "by_their_mass_alone": 72, "by_their_bonds_alone": 170, "in_the_pure_crystal": 86}}}, "lowest_resonance": {"frequency_THz": 2.4}, "the_guest's_neighbours": [{"to": "1 N", "distance_Å": 2.15, "stretching_constant_eV_per_Å2": 11.4}, {"to": "2 N", "distance_Å": 2.18, "stretching_constant_eV_per_Å2": 9.7}, {"to": "1 N", "distance_Å": 3.64, "stretching_constant_eV_per_Å2": -0.9}], "Si's_neighbours_in_the_pure_crystal": [{"to": "4 N", "distance_Å": 1.73, "stretching_constant_eV_per_Å2": 16.1}], "principal_stiffnesses_against_moving_that_atom_alone_eV_per_Å2": {"Bi": [15.8, 16.7, 30.7], "Si in the pure crystal": [33.9, 37.0, 39.3]}}, "PBEsol": {"mean_conductivity_at_300_K_without_free_carriers_W_per_m_K": {"pure": 165, "1e17 per cm³": 164, "1e18 per cm³": 156, "1e19 per cm³": 118, "1e20 per cm³": 48.7, "1e21 per cm³": 15.0}, "defects_per_cm3_that_lower_it_by": {"a tenth": 2.1e+18, "half": 3.2e+19}, "with_1e20_defects_per_cm3": {"fall_at_300_K_percent": 70, "added_thermal_resistivity_at_300_K_m_K_per_kW": 14, "conductivity_at_300_K_with_part_of_the_scattering_W_per_m_K": {"the change of mass alone": 59.8, "the change of the bonds alone": 74.2}, "other_conductivities_W_per_m_K": {"across c, at 300 K": {"pure": 113, "with_defects": 36.9}, "along c, at 300 K": {"pure": 267, "with_defects": 72.4}, "at 200 K": {"pure": 306, "with_defects": 61.8}, "at 400 K": {"pure": 110, "with_defects": 41.2}, "at 600 K": {"pure": 65.5, "with_defects": 31.9}, "with boundaries that limit free paths to 20 nm, at 300 K": {"pure": 23.3, "with_defects": 14.6}, "with boundaries that limit free paths to 100 nm, at 300 K": {"pure": 59.0, "with_defects": 24.1}, "with boundaries that limit free paths to 1000 nm, at 300 K": {"pure": 118, "with_defects": 32.5}}, "below_which_half_of_the_heat_is_carried_by_relaxation_times_at_300_K": {"frequency_THz": {"pure": 4.9}, "free_path_nm": {"pure": 210}}, "mean_scattering_rates_of_phonons_at_300_K_per_ns": {"2 THz": {"by_the_defects": 67, "by_their_mass_alone": 13, "by_their_bonds_alone": 2.0, "in_the_pure_crystal": 7.8}, "3 THz": {"by_the_defects": 93, "by_their_mass_alone": 180, "by_their_bonds_alone": 23, "in_the_pure_crystal": 17}, "4 THz": {"by_the_defects": 200, "by_their_mass_alone": 500, "by_their_bonds_alone": 26, "in_the_pure_crystal": 21}, "6 THz": {"by_the_defects": 160, "by_their_mass_alone": 120, "by_their_bonds_alone": 170, "in_the_pure_crystal": 45}, "8 THz": {"by_the_defects": 210, "by_their_mass_alone": 78, "by_their_bonds_alone": 200, "in_the_pure_crystal": 66}, "12 THz": {"by_the_defects": 170, "by_their_mass_alone": 67, "by_their_bonds_alone": 170, "in_the_pure_crystal": 110}}}, "lowest_resonance": {"frequency_THz": 2.3}, "the_guest's_neighbours": [{"to": "1 N", "distance_Å": 2.17, "stretching_constant_eV_per_Å2": 10.2}, {"to": "2 N", "distance_Å": 2.2, "stretching_constant_eV_per_Å2": 8.7}, {"to": "1 N", "distance_Å": 3.66, "stretching_constant_eV_per_Å2": -0.7}], "Si's_neighbours_in_the_pure_crystal": [{"to": "4 N", "distance_Å": 1.74, "stretching_constant_eV_per_Å2": 15.6}], "principal_stiffnesses_against_moving_that_atom_alone_eV_per_Å2": {"Bi": [14.4, 15.0, 28.1], "Si in the pure crystal": [31.8, 35.1, 37.2]}}}, "agreement": "At 300 K, 1e20 of these defects per cm³ lower the mean conductivity by 73% in r²SCAN, 72% in HSE06 and 70% in PBEsol. So the methods agree closely on the added resistivity, whose largest value is 1.14 times the smallest. Beside that of the Si that it replaces, the guest's mean stiffness is 43% lower in r²SCAN, 43% lower in HSE06 and 45% lower in PBEsol. In r²SCAN and HSE06 the change of mass alone scatters more than that of the bonds; in PBEsol the changes of mass and of the bonds scatter about equally. The lowest resonance is at 2.5 THz in r²SCAN, 2.4 THz in HSE06 and 2.3 THz in PBEsol.", "structure": {"host": {"cell_in_Å": {"r²SCAN": {"a": 7.605, "c": 2.906}, "HSE06": {"a": 7.598, "c": 2.902}, "PBEsol": {"a": 7.626, "c": 2.911}}, "sites_in_r²SCAN": [["Si", "6h", 0.1754, 0.406, 0.25], ["N", "2c", 0.3333, 0.6667, 0.25], ["N", "6h", 0.3303, 0.299, 0.25]], "starting_structure": "a measured one from the Crystallography Open Database"}, "the_guest's_place_in_r²SCAN_as_fractions_of_the_cell": [0.05, 0.126, 0.25], "nearby_atoms_in_r²SCAN_in_Å_from_the_guest_with_x_along_a_and_y_in_the_plane_of_a_and_b": [["Bi", 0.0, 0.0, 0.0], ["N", 1.77, 1.23, 0.0], ["N", -1.0, 1.16, 1.56], ["N", -1.0, 1.16, -1.56], ["N", -2.45, -0.62, 0.0], ["Si", -2.47, 0.32, 1.52], ["Si", -2.47, 0.32, -1.52], ["Si", 2.45, 0.75, 1.47], ["Si", 2.45, 0.75, -1.47], ["N", 2.51, -1.02, 1.46], ["N", 2.51, -1.02, -1.46], ["Si", -2.16, -2.36, 0.0], ["N", 1.14, -3.0, 0.0], ["Si", 2.56, -1.98, 0.0], ["N", -1.27, -2.75, 1.44], ["N", -1.27, -2.75, -1.45]]}, "notes": {"on all the methods": ["These values are for this defect alone, spread at random, with no clusters or precipitates. The higher concentrations may be far more than the crystal can dissolve.", "A charged defect comes with free carriers or with other defects that balance its charge, and their own scattering is left out, as is any heat that carriers conduct. For a shallow dopant, the free carriers can scatter more than the dopant does.", "The charge's pull on the ions is included only within the supercell. In 16 tests in r²SCAN, carrying it on to 11 Å by Coulomb's law typically raised the added resistivity by about 10% (from −4 to +21%), so it's probably a little low here, unless other charges screen that pull. The rates at the lowest frequencies typically rose by half, and at most nearly threefold, while some others fell. In 56 more tests it moved the lowest resonance by over 10% in about a tenth, and at most by a factor of two.", "In r²SCAN the guest has moved 1.9 Å off the site of the Si that it replaces, so it isn't a plain substitution, and is more like an interstitial beside a vacancy.", "In r²SCAN the defect has less symmetry in the small supercell than in the large one. So where HSE06 and PBEsol split neighbours or stiffnesses that are alike in r²SCAN, that's probably their small supercell's doing.", "Spin–orbit coupling is left out.", "In r²SCAN, the added resistivity at 1e20 per cm³ changes by 1.6% without the finest mesh of wavevectors, by relaxation times, and by 0.83% if the second neighbours' own force constants come from the strain alone.", "Our conductivity of pure β-Si3N4 is about twice the measured one in r²SCAN and HSE06, and 1.5 times in PBEsol. Li and others (1999) found 69 W/(m K) across c and 180 along it, in single grains of a ceramic, and Tatsumi, Togo and Tanaka (arXiv:1612.08480), who quote that, calculated nearly the same. We haven't explained the gap, though fresh force constants in PBEsol gave our own value again within 5%. So our conductivities, and the shares by which defects lower them, may be much too high.", "The pure crystal's own force constants and scattering rates were calculated once beforehand, in 600 core-hours, which the runs below leave out.", "VASP prints its BRMIX warning once in a charged cell's first, rough run, since that starts from neutral atoms' density. That one is harmless."]}, "run_times": ["r²SCAN relaxation in VASP (84 atoms): 348 s on 16 vCPUs (AMD EPYC).", "r²SCAN force constants in VASP, 3 runs (84 atoms): 1,246 to 1,798 s each on 16 vCPUs (AMD EPYC, Intel Xeon).", "the change in the force constants, and the supercell's stability, 4 runs: 2 to 3 s each on 4 vCPUs (AMD EPYC, Intel Xeon).", "r²SCAN relaxation in VASP (210 atoms): 1,244 s on 32 vCPUs (AMD EPYC).", "r²SCAN force constants in VASP, 4 runs (210 atoms): 874 to 1,527 s each on 32 vCPUs (AMD EPYC, Intel Xeon).", "the T-matrix, and the Boltzmann equation in phono3py, 3 runs: 151 to 173 s each on 16 vCPUs (AMD EPYC).", "the scattering's phase shifts, for any resonances, 3 runs: 52 to 79 s each on 16 vCPUs (AMD EPYC).", "HSE06 relaxation in VASP (84 atoms): 430 s on 16 vCPUs (AMD EPYC).", "HSE06 force constants in VASP, 3 runs (84 atoms): 957 to 2,081 s each on 16 vCPUs (AMD EPYC, Intel Xeon).", "PBEsol relaxation in VASP (84 atoms): 289 s on 16 vCPUs (AMD EPYC).", "PBEsol force constants in VASP (84 atoms): 698 s on 16 vCPUs (Intel Xeon)."]}